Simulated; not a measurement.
{"formula": "CsPt2S3", "space_group": "R-3m", "property": "band gap under pressure", "method": {"name": "r²SCAN+rVV10, from cells of slightly less and more volume with the shape and atoms relaxed, at 0 K", "program": "dft", "known_error": "In our tests of r²SCAN on nine mostly stiff crystals without moments, the gap's dE/d ln V was on average 1.0 eV from the measured one and its dE/dP 7 meV per GPa, though a soft crystal's error per GPa can be many times that."}, "notes": ["The slopes leave out spin–orbit coupling, which can change them.", "The remaining notes are on the crystal's structure and ground state.", "The gap in r²SCAN+rVV10 is typically 20 to 30% too narrow, by our tests.", "With spin–orbit coupling a gap in r²SCAN+rVV10 is usually too narrow, so it needn't be nearer the real one than the gap without."], "caution": "Some of these results are doubtful; see the notes after them.", "values": {"gap_slope_with_pressure_meV_per_GPa": -23.8, "gap_slope_with_log_volume_eV": 0.85, "least_direct_gap_slope_with_log_volume_eV": 0.97, "hydrostatic_bulk_modulus_GPa": 35.5}, "structure": {"cell": {"a": 7.068, "c": 20.989}, "sites": [["Cs", "6c", 0, 0, 0.1944], ["Pt", "3a", 0, 0, 0], ["Pt", "9e", 0.5, 0, 0], ["S", "18h", 0.1627, 0.8373, 0.6104]], "relaxed_in": "r²SCAN+rVV10", "starting_structure": "a calculated one, made by putting other elements into a structure from the Materials Project or the Crystallography Open Database and relaxing it with the learned potential PET-OMat"}, "ground_state": {"method": "r²SCAN+rVV10", "program": "dft", "energy_above_hull_meV_per_atom": 0, "band_gap_eV": 1.43, "band_gap_with_spin_orbit_eV": 1.32, "magnetic_order": "none"}, "notes_on_the_results": {"notes": ["With 2% less and more volume (steps of 0.02 in ln V), and the shape and atoms relaxed, the pressure changes by +0.76 and −0.66 GPa, which is a bulk modulus of 35.5 GPa. Each 1% of volume changes a by 0.16% and c by 0.67%.", "The r²SCAN+rVV10 gap changes by −18 meV when squeezed and by +15 meV when stretched, so dE/d ln V is 0.85 eV and dE/dP is −23.8 meV per GPa.", "The least direct gap changes by −21 meV when squeezed and by +18 meV when stretched, so its dE/d ln V is 0.97 eV and its dE/dP is −27.2 meV per GPa.", "A slope of under 1 eV in the volume is within the method's error, so even its sign is unsure."]}, "run_times": {"this_property": ["r²SCAN+rVV10 relaxation in a fixed cell, 5 runs (12 atoms, 162 k-points): from 9 s to 27 s (both of those: 3 steps) on 16 vCPUs, summing to 66 s.", "r²SCAN+rVV10 single point with band energies, 3 runs (12 atoms, 50 k-points, bands at 16 k-points): 13 to 20 s each on 4 vCPUs (Intel Xeon), summing to 46 s.", "Together these used 21 vCPU-minutes."]}}